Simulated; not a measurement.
{"formula": "Ni2PtTe6", "space_group": "C2/m", "property": "electric field gradients and quadrupole couplings", "method": {"name": "r²SCAN+rVV10", "program": "our DFT code", "known_error": "These runs use's own PAW data, which differ from the ground state's."}, "notes": ["The gradients are for atoms at rest. Vzz is the tensor's principal value of largest size. A coupling is the size of eQVzz/h, for the isotope's tabulated quadrupole moment Q (Stone, IAEA, INDC(NDS)-0833, 2021). A site's number counts its element's sites in the structure's order.", "Spin–orbit coupling is left out, which can move the gradients at and beside Pt and Te. In our tests it moved some heavy elements' by next to nothing, and Bi's in Bi₂Se₃ by over half.", "We haven't compared a gradient at Pt with measurement, so the known error doesn't cover it."], "caution": "Some of these results are doubtful; see the notes after them.", "structure": {"cell": {"a": 12.595, "b": 3.919, "c": 8.579, "beta": 95.18}, "sites": [["Ni", "4i", 0.3303, 0, 0.6664], ["Pt", "2a", 0, 0, 0], ["Te", "4i", 0.1418, 0, 0.5222], ["Te", "4i", 0.1998, 0, 0.1428], ["Te", "4i", 0.4759, 0, 0.2067]], "relaxed_in": "r²SCAN+rVV10", "starting_structure": "a calculated one from the Alexandria database"}, "values": {"sites": {"Ni": {"Vzz_1e21_V_per_m2": -0.64, "asymmetry": 0.92, "isotope": "61Ni", "quadrupole_coupling_size_MHz": 2.51, "highest_NQR_line_MHz": 1.42}, "Pt": {"Vzz_1e21_V_per_m2": 7.5, "asymmetry": 0.43, "Vzz_axis": "at 59° to its shortest bond (to Te)"}, "Te1": {"Vzz_1e21_V_per_m2": 10.8, "asymmetry": 0.34}, "Te2": {"Vzz_1e21_V_per_m2": -9.98, "asymmetry": 0.66}, "Te3": {"Vzz_1e21_V_per_m2": -7.7, "asymmetry": 0.28}}}, "ground_state": {"method": "r²SCAN+rVV10", "program": "our DFT code", "energy_above_hull_meV_per_atom": 6, "magnetic_order": "none"}, "notes_on_the_results": {"notes": ["By Löwdin's projections in our DFT code, Pt's d orbitals hold 8.93 electrons, and dxy + dx²−y² − (dxz + dyz)/2 − dz² is −0.03, with z along the axis of Vzz. These counts move charge from anions to cations, so they compare only between sites with like neighbours, and to about 0.03 electron. A positive imbalance makes Vzz more positive, but uneven p orbitals, which aren't counted, often outweigh it.", "The gradient at Pt is what is left of large parts that cancel.", "The gradient at Ni is less sure than the known error says. In our repeats of gradients over 0.3 × 10²¹ V/m² that passed our other checks, our DFT code's and VASP's sizes differed by over a quarter at 17 of 48 sites of Ni, against 4% of the sites of most other elements.", "At Ni, Te1, Te2 and Te3, a coarser mesh of k-points may change the gradient by up to a quarter, or by 0.04 × 10²¹ V/m² where it is small.", "Where the asymmetry is near 1, Vzz's sign and axis say little."]}, "run_times": {"this_property": ["Our DFT code, r²SCAN+rVV10 single point with electric field gradients (9 atoms, 2,058 k-points): 42 s on 16 vCPUs (Intel Xeon).", "Our DFT code, r²SCAN+rVV10 single point with electric field gradients on a coarser k-mesh as a check (9 atoms, 960 k-points): 2.2 min on 4 vCPUs (Intel Xeon).", "Our DFT code, r²SCAN+rVV10 single point (9 atoms, 480 k-points): 21 s on 16 vCPUs (AMD EPYC).", "Together these used 26 vCPU-minutes."]}}